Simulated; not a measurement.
{"formula": "Y2Al", "space_group": "I4/mmm", "property": "Bader charges", "method": {"name": "r²SCAN, with Bader's analysis of the density", "program": "our DFT code", "known_error": "In our tests on over 100 crystals, our DFT code's and VASP's mean charges of an element differed by 0.01 e in the median, and by about 0.3 e at most, in perchlorates, where our DFT code's match a calculation with all the electrons."}, "notes": ["A Bader charge is not an oxidation state: in a salt it's usually smaller, and in an alloy it also counts how the atoms share the space.", "Our own script averages the atoms' charges, and gives any maximum of the density on a bond between two like atoms of a non-metal or metalloid to those atoms.", "Electrons between the atoms, as in an electride, count as an atom's unless the density has a maximum there."], "caution": "Some of these results are doubtful; see the notes after them.", "values": {"mean_charges_e": {"Y": null, "Al": -1.69}, "mean_basin_volumes_Å3": {"Y": 23.0, "Al": 32.9}, "electrons_outside_the_atoms_per_formula_unit": null}, "structure": {"cell": {"a": 3.455, "c": 13.599}, "sites": [["Y", "4e", 0, 0, 0.3541], ["Al", "2a", 0, 0, 0]], "relaxed_in": "r²SCAN", "starting_structure": "a calculated one from the Alexandria database"}, "ground_state": {"method": "r²SCAN", "program": "our DFT code", "energy_above_hull_meV_per_atom": 55, "magnetic_order": "none"}, "notes_on_the_results": {"notes": ["The density has maxima away from the nuclei, whose 0.23 electrons per formula unit belong to no atom.", "Some are so faint that a small change of the density could remove them. Y has +0.96 e with them and about +0.84 without, so its charge is not settled.", "The basins leave out 3% of the cell, where the density is under 0.001 electrons per bohr³ or belongs to no atom.", "The remaining notes are on the crystal's structure and ground state.", "Started from a learned potential's guess instead, DFT relaxes the crystal into another form, with space group I4/mmm and 27.08 Å³ per atom, which is 12 meV per atom lower.", "The crystal lies 55 meV per atom above another structure of this formula, one from the Materials Project in space group Pnma."]}, "run_times": {"this_property": ["Our DFT code, r²SCAN single point with Bader charges (3 atoms, 2,700 k-points): 15 s on 4 vCPUs (Intel Xeon)."]}}